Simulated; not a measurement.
{"formula": "MnFeCo2", "space_group": "P4/mmm", "property": "orbital make-up of the electronic states", "method": {"name": "r²SCAN, with Löwdin's projections of the states", "program": "our DFT code", "known_error": "In our tests on 61 crystals, our DFT code and VASP agreed within 0.05 eV on a centre and 1 point on a share nine times in ten, but another choice of orbitals often changes a share by 10 to 60% of itself, and typically moves a centre by 0.1 eV, or by 0.3 for an early metal's d and 0.7 for a metal's p."}, "notes": ["Our DFT code projects the states on free atoms' orbitals, made orthogonal by Löwdin's method, and our own script averages over energy, so counts and shares are approximate.", "A shell's centre is the mean energy of the middle 80% of its filled states, over all its element's atoms, and its marks are the means around their 10% and 90% points. Its count includes its share of the bonds, so a formally empty shell has one too.", "Energies are from the Fermi level, and states are counted down to −12 eV. A shell may have gaps between its marks, so its centre is a mean and needn't be a level. Weight in a distant band can pull a mark far out, and the centre too.", "Densities of states are of both spins, and are converged to about 5%, except beside narrow peaks and in dips. Those at the Fermi level are averaged over about 0.1 eV, so beside a steep edge they take in its tail.", "The rest of the states lies in shells that aren't named, such as most elements' outer s, or in no orbital, as between the atoms. Most metals' empty p shells aren't projected on, so their neighbours' counts and shares take in part of that weight.", "The remaining notes are on the crystal's structure and ground state.", "r²SCAN puts the magnetic metals Cr, Fe and Co too low in energy beside many of their compounds, so one that has been made can seem unstable, most of all where that element is among its competing phases.", "r²SCAN can give a metal moments that are too large, or that the real one lacks, and can choose the wrong order."], "caution": "The crystal's structure or ground state is in some doubt; see the notes after the results.", "structure": {"cell": {"a": 4.023, "c": 2.838}, "sites": [["Mn", "1a", 0, 0, 0], ["Fe", "1c", 0.5, 0.5, 0], ["Co", "2e", 0, 0.5, 0.5]], "relaxed_in": "r²SCAN", "starting_structure": "a calculated one from the Alexandria database"}, "values": {"filled_shells": {"Mn 3d": {"electrons_per_atom": 5.8, "centre_eV": -1.95, "lower_mark_eV": -4.2, "upper_mark_eV": -0.6}, "Fe 3d": {"electrons_per_atom": 6.6, "centre_eV": -2.84, "lower_mark_eV": -4.7, "upper_mark_eV": -1.1}, "Co 3d": {"electrons_per_atom": 7.8, "centre_eV": -1.99, "lower_mark_eV": -4.1, "upper_mark_eV": -0.6}}, "states_at_the_fermi_level_per_eV_per_atom": 0.32, "mean_states_per_eV_per_atom_in_ranges_from_the_fermi_level": {"−1.5 to 0 eV": 1.82, "−0.3 to 0 eV": 0.69, "0 to 0.3 eV": 0.22, "0 to 1.5 eV": 0.35}, "shares_at_the_fermi_level_percent": {"Co 3d": 47, "Mn 3d": 30, "Fe 3d": 4, "the rest": 18}, "states_at_the_fermi_level_per_eV_per_atom_of_its_element": {"Mn 3d": 0.39, "Fe 3d": 0.055, "Co 3d": 0.3}}, "ground_state": {"method": "r²SCAN", "program": "our DFT code", "energy_above_hull_meV_per_atom": 15, "magnetic_order": "ferromagnetic"}, "notes_on_the_results": {"notes": ["Within 1.5 eV of the Fermi level the density of states, per eV and atom and averaged over about 0.1 eV, is highest (2.58) at −1.10 eV. It stays above half of that from −2.28 to −0.53 eV, which reaches beyond those 1.5 eV. Within 1.5 eV of the Fermi level it is lowest (0.16) at +0.35 eV.", "The remaining notes are on the crystal's structure and ground state.", "The crystal's relaxation moved far from the starting structure."]}, "run_times": {"this_property": ["Our DFT code, r²SCAN single point with density of states (4 atoms, 972 k-points, 5,888-point k-mesh for the density of states, spin-polarised): 52 s on 4 vCPUs (AMD EPYC)."]}}